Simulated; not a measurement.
{"formula": "Pb3O4", "space_group": "P4_2/mbc", "property": "band gap", "method": {"name": "HSE06, without phonons or spin–orbit coupling, but for the values that name the coupling", "program": "dft", "known_error": "In our tests on 150 semiconductors to which it gave 1 to 4 eV, HSE06 missed the measured gap by 0.3 eV on average, and was up to about 1 eV too narrow in ionic ones."}, "notes": ["The change that spin–orbit coupling makes to the gap is from HSE06 made self-consistent with it.", "In our tests on 16 gaps under 4 eV, HSE06 with the coupling was 0.2 eV narrower than measured on average, and it can be 1 eV narrower in an ionic crystal."], "values": {"band_gap_eV": 2.09, "gap_type": "indirect", "valence_top_at": "M", "conduction_bottom_at": "Γ", "least_direct_gap_eV": 2.16, "least_direct_gap_at": "Γ", "band_gap_with_spin_orbit_eV": 2.03, "least_direct_gap_with_spin_orbit_eV": 2.08}, "measured": ["The measured optical gap is 2.14 eV, at an unstated temperature, by diffuse reflectance, on a film, taken here to be of the form with space group P4_2/mbc (Panetta et al., Materials, 2018).", "A measured optical gap includes the effect of vibrations, which usually narrow it, by as much as 1 eV in the widest gaps. The exciton's binding lowers it too, and only some calculations include that. It can lie above a calculated one where the gap is indirect or forbidden, or where it is read from a Tauc plot, which depends on the kind of transition that is assumed.", "Measured: band gap 2.1 eV (diffuse reflectance spectroscopy).", "Measured: band gap 2.1 eV (n-type)."], "structure": {"cell": {"a": 8.902, "c": 6.631}, "sites": [["Pb", "4d", 0, 0.5, 0.25], ["Pb", "8h", 0.1453, 0.1641, 0], ["O", "8g", 0.3289, 0.8289, 0.25], ["O", "8h", 0.0945, 0.6342, 0]], "relaxed_in": "r²SCAN", "starting_structure": "a measured one from the Crystallography Open Database"}, "ground_state": {"method": "r²SCAN", "program": "dft", "energy_above_hull_meV_per_atom": 0, "band_gap_eV": 1.52, "band_gap_with_spin_orbit_eV": 1.48, "magnetic_order": "none"}, "run_times": {"this_property": ["HSE06 single point, 2 runs (28 atoms): 12 s (8 k-points) and 19 s (16 k-points) on 16 vCPUs (AMD EPYC).", "HSE06+SOC single point (28 atoms, 8 k-points): 84 s on 32 vCPUs (AMD EPYC).", "Together these used 53 vCPU-minutes."]}}